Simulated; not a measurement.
{"pair": "Cr–Xe", "atomic_numbers": [24, 54], "series": ["Short-range repulsion between Cr and another atom", "Short-range repulsion between Xe and another atom"], "about": "The energy of two neutral atoms as they're pushed together, over that of the separate atoms in the same method. It sets how an ion scatters and slows in plasma etching, sputtering and implantation. Each value is that of the lowest electronic state found with the nuclei at rest. A real collision can be too fast to stay in that state, and can eject electrons, and in a solid the neighbours change the last few eV.", "method": "All-electron calculations in PySCF, spin-unrestricted, with scalar relativity (spin-free X2C), Gaussian nuclei, density fitting and no spin–orbit coupling. The basis is Dyall's uncontracted all-electron triple-zeta one, to which we added even-tempered diffuse functions, and d and f functions in its gaps. It has no counterpoise correction. Of the functionals, r²SCAN is the main one, and only ωB97M-V has a term for dispersion.", "search": "At each distance r²SCAN searched the spins and the numbers of filled σ, π, δ and φ orbitals, in the like double-zeta basis, with real orbitals and the symmetry C2v. It moved one electron at a time, tried the neighbouring distances' configurations and orbitals, and tried opposite spins on the two atoms. The other methods ranked up to twelve of its configurations within 2 eV of its lowest, in that basis. Its own lowest few and each of theirs were then run in the triple-zeta basis, where each method gives its lowest. They all start from r²SCAN's orbitals, so they can miss a state that it puts higher or lacks, as where Hartree–Fock would part the two spins further, or slide into another of the same symmetry. No solution's stability was tested, so one may be a saddle point, and too high. For each free atom, up to eight within 2 eV were run in every method. A d-block atom was also run from every high-spin filling of its s and d orbitals, and of their hybrids. Under about 100 eV, Hartree–Fock then made a like search of its own for the pair, and gives the lower of its two results. MP2 and CCSD(T) weren't run on that search's states.", "correlated_methods": "CCSD(T) is unrestricted MP2 in the triple-zeta basis, plus the difference between CCSD(T) and MP2 in the double-zeta one, without its highest empty orbitals. For the pair it's the lowest over the configurations that are lowest in r²SCAN, ωB97M-V or MP2. A run with an amplitude over 0.6 has broken down, and isn't counted, for the pair or for an atom. CCSD(T) also needs the same Hartree–Fock determinant in both bases. So under 100 eV it isn't given where a jump in the difference between their MP2 correlation energies suggests otherwise, as at about 0.2% of points. MP2 and CCSD(T) correlate the outer 32 of the 78 electrons, and are given only at distances where a gap still lies between those and the rest. In MP2 tests of four heavy pairs that freeze shallow shells, that raised the repulsion by up to 4% at 20 to 110 eV, and by up to 16% at a few eV.", "formulas": "ZBL, Kr–C and Molière aren't calculations of this pair. They're the general screened Coulomb formulas that simulators of sputtering and implantation use, with the last two on Firsov's screening length, as in SDTrimSP's manual (Mutzke et al., report IPP 2019-02).", "numerical_checks": "A sample of 89 pairs was searched again, about twice as widely. Atoms with open d shells are the hardest to search, and there is one such atom in 39 of those pairs, and two in 14. Of the sample's 1845 distances, the second search was over 0.05 eV lower at 5 (at worst by 0.08 eV, for Mg–La at 2.2 Å, or 4% of its energy of 2.11 eV), and the first at 4 (at worst by 0.12 eV, for Br–Zr at 2 Å, or 7.1% of its energy of -1.67 eV). At 24 test geometries of 12 pairs, a much finer grid, exact integrals on the same density, and dropping fewer nearly dependent functions each moved r²SCAN's repulsion by at most 0.004 eV, and at most 0.7%.", "lab_check": "This sort of pair hasn't been checked against measurements, which we have only for pairs of noble gases. Pairs of noble gases missed our check against 26 curves of 14 pairs, which were fitted to the scattering of fast beams between 1954 and 1974, and mostly come from one review (Leonas, Sov. Phys. Usp. 15, 266 (1973)). At the middles of those curves, from 0.4 to 78 eV, r²SCAN's closest approach is off by a mean 5.4% (the mark was 5%, the signed mean is +3.7% and the worst 13%), CCSD(T)'s by 5.4% and the ZBL formula's by 9.7%. In its changes between pairs, of a mean 0.61 Å, r²SCAN is off by 21% (the mark was a third), with the right sign in 219 of the 222 over 0.1 Å.", "doubts": ["Some of these results are doubtful; see the notes after them."], "free_atoms_in_r²SCAN": {"Cr": {"spin": 6, "highest_filled_level_eV": -3.82}, "Xe": {"spin": 0, "highest_filled_level_eV": -8.59}}, "energies_eV": [{"distance_Å": 0.3, "r²SCAN": 8156.0, "LDA": 8133.0, "PBE0": 8151.2, "ωB97M-V": 8155.6, "Hartree–Fock": 8169.8, "ZBL": 8319.2, "Kr–C": 8020.5, "Molière": 8422.4}, {"distance_Å": 0.35, "r²SCAN": 5519.0, "LDA": 5499.5, "PBE0": 5515.5, "ωB97M-V": 5519.3, "Hartree–Fock": 5532.3, "ZBL": 5599.8, "Kr–C": 5403.3, "Molière": 5923.2}, {"distance_Å": 0.4, "r²SCAN": 3887.8, "LDA": 3870.8, "PBE0": 3885.2, "ωB97M-V": 3888.9, "Hartree–Fock": 3901.4, "MP2": 3895.5, "CCSD(T)": 3896.1, "ZBL": 3899.7, "Kr–C": 3756.8, "Molière": 4298.1}, {"distance_Å": 0.45, "r²SCAN": 2814.3, "LDA": 2799.2, "PBE0": 2812.1, "ωB97M-V": 2815.1, "Hartree–Fock": 2827.9, "MP2": 2820.5, "CCSD(T)": 2821.6, "ZBL": 2790.8, "Kr–C": 2679.3, "Molière": 3189.7}, {"distance_Å": 0.5, "r²SCAN": 2044.4, "LDA": 2031.8, "PBE0": 2042.6, "ωB97M-V": 2045.4, "Hartree–Fock": 2056.1, "MP2": 2049.7, "CCSD(T)": 2050.6, "ZBL": 2042.1, "Kr–C": 1951.5, "Molière": 2406.5}, {"distance_Å": 0.6, "r²SCAN": 1109.2, "LDA": 1100.0, "PBE0": 1108.5, "ωB97M-V": 1110.5, "Hartree–Fock": 1120.2, "MP2": 1113.0, "CCSD(T)": 1114.2, "ZBL": 1151.9, "Kr–C": 1089.2, "Molière": 1418.4}, {"distance_Å": 0.7, "r²SCAN": 652.8, "LDA": 645.3, "PBE0": 652.7, "ωB97M-V": 654.2, "Hartree–Fock": 664.4, "MP2": 655.4, "CCSD(T)": 657.3, "ZBL": 684.7, "Kr–C": 640.7, "Molière": 863.3}, {"distance_Å": 0.8, "r²SCAN": 410.7, "LDA": 404.3, "PBE0": 410.9, "ωB97M-V": 412.1, "Hartree–Fock": 422.9, "MP2": 412.0, "CCSD(T)": 414.5, "ZBL": 423.1, "Kr–C": 391.9, "Molière": 537.1}, {"distance_Å": 0.9, "r²SCAN": 269.0, "LDA": 263.4, "PBE0": 269.3, "ωB97M-V": 270.1, "Hartree–Fock": 280.4, "MP2": 269.2, "CCSD(T)": 271.8, "ZBL": 269.5, "Kr–C": 246.7, "Molière": 339.6}, {"distance_Å": 1.0, "r²SCAN": 177.8, "LDA": 173.0, "PBE0": 178.0, "ωB97M-V": 178.5, "Hartree–Fock": 187.4, "MP2": 177.9, "CCSD(T)": 179.7, "ZBL": 176.0, "Kr–C": 158.8, "Molière": 217.5}, {"distance_Å": 1.1, "r²SCAN": 117.2, "LDA": 113.0, "PBE0": 117.5, "ωB97M-V": 117.9, "Hartree–Fock": 125.5, "MP2": 116.5, "CCSD(T)": 118.3, "ZBL": 117.5, "Kr–C": 103.9, "Molière": 140.7}, {"distance_Å": 1.2, "r²SCAN": 79.26, "LDA": 76.06, "PBE0": 79.57, "ωB97M-V": 79.96, "Hartree–Fock": 85.52, "MP2": 79.18, "CCSD(T)": 80.13, "ZBL": 79.88, "Kr–C": 68.83, "Molière": 91.78}, {"distance_Å": 1.3, "r²SCAN": 54.55, "LDA": 51.58, "PBE0": 54.52, "ωB97M-V": 54.73, "Hartree–Fock": 59.64, "MP2": 54.04, "CCSD(T)": 54.82, "ZBL": 55.27, "Kr–C": 46.07, "Molière": 60.28}, {"distance_Å": 1.4, "r²SCAN": 37.23, "LDA": 34.59, "PBE0": 37.2, "ωB97M-V": 37.28, "Hartree–Fock": 41.88, "MP2": 36.55, "CCSD(T)": 37.33, "ZBL": 38.85, "Kr–C": 31.08, "Molière": 39.83}, {"distance_Å": 1.5, "r²SCAN": 25.67, "LDA": 23.32, "PBE0": 25.65, "ωB97M-V": 25.64, "Hartree–Fock": 29.85, "MP2": 24.86, "CCSD(T)": 25.66, "ZBL": 27.71, "Kr–C": 21.11, "Molière": 26.46}, {"distance_Å": 1.6, "r²SCAN": 17.84, "LDA": 15.74, "PBE0": 17.83, "ωB97M-V": 17.73, "Hartree–Fock": 21.18, "MP2": 18.38, "CCSD(T)": 18.0, "ZBL": 20.02, "Kr–C": 14.41, "Molière": 17.65}, {"distance_Å": 1.8, "r²SCAN": 8.81, "LDA": 7.146, "PBE0": 8.798, "ωB97M-V": 8.538, "Hartree–Fock": 10.72, "MP2": 8.807, "CCSD(T)": 8.668, "ZBL": 10.83, "Kr–C": 6.804, "Molière": 7.945}, {"distance_Å": 2.0, "r²SCAN": 4.271, "LDA": 3.287, "PBE0": 4.321, "ωB97M-V": 4.103, "Hartree–Fock": 5.481, "MP2": 4.071, "CCSD(T)": 4.2, "ZBL": 6.093, "Kr–C": 3.257, "Molière": 3.621}, {"distance_Å": 2.2, "r²SCAN": 1.98, "LDA": 1.384, "PBE0": 2.04, "ωB97M-V": 2.027, "Hartree–Fock": 2.883, "MP2": 1.854, "CCSD(T)": 1.939, "ZBL": 3.537, "Kr–C": 1.575, "Molière": 1.667}, {"distance_Å": 2.4, "r²SCAN": 0.907, "LDA": 0.467, "PBE0": 0.976, "ωB97M-V": 0.99, "Hartree–Fock": 1.594, "MP2": 0.849, "CCSD(T)": 0.891, "ZBL": 2.104, "Kr–C": 0.769, "Molière": 0.774}, {"distance_Å": 2.6, "r²SCAN": 0.411, "LDA": 0.08, "PBE0": 0.482, "ωB97M-V": 0.498, "Hartree–Fock": 0.943, "MP2": 0.401, "CCSD(T)": 0.418, "ZBL": 1.275, "Kr–C": 0.378, "Molière": 0.362}, {"distance_Å": 2.8, "r²SCAN": 0.18, "LDA": -0.072, "PBE0": 0.247, "ωB97M-V": 0.27, "Hartree–Fock": 0.597, "MP2": 0.198, "CCSD(T)": 0.202, "ZBL": 0.783, "Kr–C": 0.187, "Molière": 0.17}, {"distance_Å": 3.0, "r²SCAN": 0.072, "LDA": -0.124, "PBE0": 0.13, "ωB97M-V": 0.161, "Hartree–Fock": 0.399, "MP2": 0.098, "CCSD(T)": 0.097, "ZBL": 0.487, "Kr–C": 0.093, "Molière": 0.08}, {"distance_Å": 3.25, "r²SCAN": 0.011, "LDA": -0.132, "PBE0": 0.058, "ωB97M-V": 0.095, "Hartree–Fock": 0.252, "MP2": 0.034, "CCSD(T)": 0.033, "ZBL": 0.272, "Kr–C": 0.039, "Molière": 0.032}], "closest_approach": {"about": "The turning point of a head-on collision with that energy in the centre-of-mass frame, by interpolating each method's energies.", "values": [{"energy_eV": 1, "distance_Å": {"r²SCAN": 2.375, "LDA": 2.266, "PBE0": 2.393, "ωB97M-V": 2.397, "Hartree–Fock": 2.576, "MP2": 2.357, "CCSD(T)": 2.37, "ZBL": 2.699, "Kr–C": 2.326, "Molière": 2.333}, "formulas'_errors_in_%_of_r²SCAN's_distance": {"ZBL": 13.6, "Kr–C": -2.1, "Molière": -1.8}, "of_the_methods_but_Hartree–Fock": {"spread_in_%_of_r²SCAN's_distance": 5.5, "against_ZBL": "all stop the atoms closer together"}}, {"energy_eV": 3, "distance_Å": {"r²SCAN": 2.093, "LDA": 2.022, "PBE0": 2.098, "ωB97M-V": 2.089, "Hartree–Fock": 2.187, "MP2": 2.078, "CCSD(T)": 2.088, "ZBL": 2.262, "Kr–C": 2.022, "Molière": 2.048}, "formulas'_errors_in_%_of_r²SCAN's_distance": {"ZBL": 8.1, "Kr–C": -3.4, "Molière": -2.1}, "of_the_methods_but_Hartree–Fock": {"spread_in_%_of_r²SCAN's_distance": 3.6, "against_ZBL": "all stop the atoms closer together"}}, {"energy_eV": 10, "distance_Å": {"r²SCAN": 1.764, "LDA": 1.714, "PBE0": 1.764, "ωB97M-V": 1.757, "Hartree–Fock": 1.821, "MP2": 1.766, "CCSD(T)": 1.761, "ZBL": 1.827, "Kr–C": 1.697, "Molière": 1.742}, "formulas'_errors_in_%_of_r²SCAN's_distance": {"ZBL": 3.6, "Kr–C": -3.8, "Molière": -1.3}, "of_the_methods_but_Hartree–Fock": {"spread_in_%_of_r²SCAN's_distance": 2.9, "against_ZBL": "all stop the atoms closer together"}}, {"energy_eV": 30, "distance_Å": {"r²SCAN": 1.458, "LDA": 1.436, "PBE0": 1.458, "ωB97M-V": 1.458, "Hartree–Fock": 1.498, "MP2": 1.45, "CCSD(T)": 1.458, "ZBL": 1.476, "Kr–C": 1.409, "Molière": 1.469}, "formulas'_errors_in_%_of_r²SCAN's_distance": {"ZBL": 1.3, "Kr–C": -3.3, "Molière": 0.8}, "of_the_methods_but_Hartree–Fock": {"spread_in_%_of_r²SCAN's_distance": 1.5, "against_ZBL": "all stop the atoms closer together"}}, {"energy_eV": 100, "distance_Å": {"r²SCAN": 1.14, "LDA": 1.13, "PBE0": 1.141, "ωB97M-V": 1.142, "Hartree–Fock": 1.159, "MP2": 1.139, "CCSD(T)": 1.143, "ZBL": 1.141, "Kr–C": 1.109, "Molière": 1.18}, "formulas'_errors_in_%_of_r²SCAN's_distance": {"ZBL": 0.1, "Kr–C": -2.7, "Molière": 3.5}, "of_the_methods_but_Hartree–Fock": {"spread_in_%_of_r²SCAN's_distance": 1.1, "against_ZBL": "they disagree on the sign"}}, {"energy_eV": 300, "distance_Å": {"r²SCAN": 0.874, "LDA": 0.869, "PBE0": 0.874, "ωB97M-V": 0.875, "Hartree–Fock": 0.883, "MP2": 0.874, "CCSD(T)": 0.876, "ZBL": 0.876, "Kr–C": 0.857, "Molière": 0.928}, "formulas'_errors_in_%_of_r²SCAN's_distance": {"ZBL": 0.2, "Kr–C": -1.9, "Molière": 6.2}, "of_the_methods_but_Hartree–Fock": {"spread_in_%_of_r²SCAN's_distance": 0.8, "against_ZBL": "they disagree on the sign"}}, {"energy_eV": 1000, "distance_Å": {"r²SCAN": 0.619, "LDA": 0.617, "PBE0": 0.618, "ωB97M-V": 0.619, "Hartree–Fock": 0.621, "MP2": 0.619, "CCSD(T)": 0.619, "ZBL": 0.626, "Kr–C": 0.616, "Molière": 0.67}, "formulas'_errors_in_%_of_r²SCAN's_distance": {"ZBL": 1.3, "Kr–C": -0.5, "Molière": 8.3}, "of_the_methods_but_Hartree–Fock": {"spread_in_%_of_r²SCAN's_distance": 0.4, "against_ZBL": "all stop the atoms closer together"}}, {"energy_eV": 3000, "distance_Å": {"r²SCAN": 0.44, "LDA": 0.4392, "PBE0": 0.4399, "ωB97M-V": 0.44, "Hartree–Fock": 0.4407, "MP2": 0.4404, "CCSD(T)": 0.4404, "ZBL": 0.4389, "Kr–C": 0.4329, "Molière": 0.4607}, "formulas'_errors_in_%_of_r²SCAN's_distance": {"ZBL": -0.3, "Kr–C": -1.6, "Molière": 4.7}, "of_the_methods_but_Hartree–Fock": {"spread_in_%_of_r²SCAN's_distance": 0.3, "against_ZBL": "all stop the atoms farther apart"}}]}, "momentum_transfer_cross_section": {"about": "The classical scattering integral of 1 − cos θ over the impact area, at that energy in the centre-of-mass frame, by our own quadrature. A calculated curve counts only where it's positive, so the pair's attraction is left out. The nuclear stopping is the energy that the moving atom loses to one at rest, integrated over the impact area, and so is that area times half its loss in a head-on collision. It's for the elements' mean masses, and leaves out electronic stopping.", "values": [{"energy_eV": 100, "area_Å²": {"r²SCAN": 4.77, "LDA": 4.68, "PBE0": 4.77, "ωB97M-V": 4.78, "Hartree–Fock": 4.95, "MP2": 4.76, "CCSD(T)": 4.79, "ZBL": 4.78, "Kr–C": 4.48, "Molière": 5.0}, "formulas'_errors_in_%_of_r²SCAN's_area": {"ZBL": 0.1, "Kr–C": -6.1, "Molière": 4.7}, "nuclear_stopping": {"Cr on Xe": {"energy_in_the_laboratory_eV": 140, "eV_Å²": {"r²SCAN": 271.0, "ZBL": 271.0}}, "Xe on Cr": {"energy_in_the_laboratory_eV": 353, "eV_Å²": {"r²SCAN": 684.0, "ZBL": 684.0}}}}, {"energy_eV": 300, "area_Å²": {"r²SCAN": 2.9, "LDA": 2.87, "PBE0": 2.9, "ωB97M-V": 2.91, "Hartree–Fock": 2.97, "MP2": 2.9, "CCSD(T)": 2.92, "ZBL": 2.89, "Kr–C": 2.76, "Molière": 3.19}, "formulas'_errors_in_%_of_r²SCAN's_area": {"ZBL": -0.5, "Kr–C": -4.8, "Molière": 10.1}, "nuclear_stopping": {"Cr on Xe": {"energy_in_the_laboratory_eV": 419, "eV_Å²": {"r²SCAN": 494.0, "ZBL": 491.0}}, "Xe on Cr": {"energy_in_the_laboratory_eV": 1058, "eV_Å²": {"r²SCAN": 1250.0, "ZBL": 1240.0}}}}, {"energy_eV": 1000, "area_Å²": {"r²SCAN": 1.5, "LDA": 1.49, "PBE0": 1.5, "ωB97M-V": 1.51, "Hartree–Fock": 1.52, "MP2": 1.51, "CCSD(T)": 1.51, "ZBL": 1.53, "Kr–C": 1.48, "Molière": 1.76}, "formulas'_errors_in_%_of_r²SCAN's_area": {"ZBL": 2.1, "Kr–C": -1.5, "Molière": 16.8}, "nuclear_stopping": {"Cr on Xe": {"energy_in_the_laboratory_eV": 1396, "eV_Å²": {"r²SCAN": 853.0, "ZBL": 871.0}}, "Xe on Cr": {"energy_in_the_laboratory_eV": 3525, "eV_Å²": {"r²SCAN": 2150.0, "ZBL": 2200.0}}}}, {"energy_eV": 3000, "area_Å²": {"r²SCAN": 0.782, "LDA": 0.779, "PBE0": 0.782, "ωB97M-V": 0.783, "Hartree–Fock": 0.785, "MP2": 0.784, "CCSD(T)": 0.784, "ZBL": 0.787, "Kr–C": 0.764, "Molière": 0.89}, "formulas'_errors_in_%_of_r²SCAN's_area": {"ZBL": 0.6, "Kr–C": -2.3, "Molière": 13.8}, "nuclear_stopping": {"Cr on Xe": {"energy_in_the_laboratory_eV": 4188, "eV_Å²": {"r²SCAN": 1330.0, "ZBL": 1340.0}}, "Xe on Cr": {"energy_in_the_laboratory_eV": 10575, "eV_Å²": {"r²SCAN": 3360.0, "ZBL": 3380.0}}}}]}, "electronic_states": {"about": "In r²SCAN. The screening is the energy as a share of the bare nuclei's repulsion. The spin is the excess of electrons with one spin over those with the other, or 2S. Where S² is well over S(S + 1), the determinant mixes several spin states, and its spin needn't be the true ground state's. Other methods' spins are given where their lowest configuration's differs. A dipole is positive if the second atom's end is. The next configuration's energy is over the lowest's, and is given only where one that was run lies within 1 eV. It has to differ in its numbers of σ, π, δ or φ electrons, or of doubly filled orbitals.", "values": [{"distance_Å": 0.3, "screening": 0.131, "electrons": "30 σ, 32 π, 12 δ, 4 φ", "spin": 0, "S²": 0.0, "highest_filled_level_eV": -6.19, "dipole_D": 2.05, "starts_tried": 16}, {"distance_Å": 0.35, "screening": 0.104, "electrons": "31 σ, 32 π, 12 δ, 3 φ", "spin": 2, "S²": 2.01, "highest_filled_level_eV": -5.08, "dipole_D": 0.52, "starts_tried": 21}, {"distance_Å": 0.4, "screening": 0.0833, "electrons": "31 σ, 34 π, 12 δ, 1 φ", "spin": 4, "S²": 6.01, "highest_filled_level_eV": -5.46, "dipole_D": -0.89, "starts_tried": 23}, {"distance_Å": 0.45, "screening": 0.0679, "electrons": "31 σ, 35 π, 12 δ", "spin": 2, "S²": 2.01, "highest_filled_level_eV": -5.09, "dipole_D": -2.15, "starts_tried": 20}, {"distance_Å": 0.5, "screening": 0.0548, "electrons": "31 σ, 35 π, 12 δ", "spin": 2, "S²": 2.01, "highest_filled_level_eV": -4.0, "dipole_D": -1.95, "next_configuration_eV": 0.4, "starts_tried": 19}, {"distance_Å": 0.6, "screening": 0.0357, "electrons": "31 σ, 35 π, 12 δ", "spin": 2, "S²": 2.01, "highest_filled_level_eV": -4.08, "dipole_D": -2.25, "next_configuration_eV": 0.59, "starts_tried": 14}, {"distance_Å": 0.7, "screening": 0.0245, "electrons": "30 σ, 36 π, 12 δ", "spin": 0, "S²": 0.0, "highest_filled_level_eV": -3.66, "dipole_D": -5.16, "spin_in_other_methods": {"Hartree–Fock": 2}, "next_configuration_eV": 0.34, "starts_tried": 8}, {"distance_Å": 0.8, "screening": 0.0176, "electrons": "30 σ, 36 π, 12 δ", "spin": 0, "S²": 0.0, "highest_filled_level_eV": -4.99, "dipole_D": -2.44, "starts_tried": 8}, {"distance_Å": 0.9, "screening": 0.013, "electrons": "30 σ, 36 π, 12 δ", "spin": 0, "S²": 0.0, "highest_filled_level_eV": -5.13, "dipole_D": -0.28, "starts_tried": 9}, {"distance_Å": 1.0, "screening": 0.00953, "electrons": "31 σ, 35 π, 12 δ", "spin": 2, "S²": 2.01, "highest_filled_level_eV": -4.49, "dipole_D": 0.71, "next_configuration_eV": 0.25, "starts_tried": 20}, {"distance_Å": 1.1, "screening": 0.00691, "electrons": "32 σ, 34 π, 12 δ", "spin": 2, "S²": 2.01, "highest_filled_level_eV": -4.1, "dipole_D": 0.54, "next_configuration_eV": 0.22, "starts_tried": 22}, {"distance_Å": 1.2, "screening": 0.0051, "electrons": "33 σ, 34 π, 11 δ", "spin": 4, "S²": 6.01, "highest_filled_level_eV": -4.37, "dipole_D": 0.25, "next_configuration_eV": 0.68, "starts_tried": 20}, {"distance_Å": 1.3, "screening": 0.0038, "electrons": "34 σ, 34 π, 10 δ", "spin": 4, "S²": 6.02, "highest_filled_level_eV": -3.73, "dipole_D": -0.83, "next_configuration_eV": 0.2, "starts_tried": 23}, {"distance_Å": 1.4, "screening": 0.00279, "electrons": "34 σ, 34 π, 10 δ", "spin": 4, "S²": 6.02, "highest_filled_level_eV": -3.97, "dipole_D": -1.11, "starts_tried": 17}, {"distance_Å": 1.5, "screening": 0.00206, "electrons": "34 σ, 34 π, 10 δ", "spin": 4, "S²": 6.02, "highest_filled_level_eV": -3.79, "dipole_D": -1.06, "spin_in_other_methods": {"Hartree–Fock": 6}, "starts_tried": 17}, {"distance_Å": 1.6, "screening": 0.00153, "electrons": "34 σ, 34 π, 10 δ", "spin": 4, "S²": 6.03, "highest_filled_level_eV": -3.56, "dipole_D": -0.83, "spin_in_other_methods": {"Hartree–Fock": 6}, "starts_tried": 17}, {"distance_Å": 1.8, "screening": 0.00085, "electrons": "34 σ, 34 π, 10 δ", "spin": 4, "S²": 6.12, "highest_filled_level_eV": -3.27, "dipole_D": 0.24, "spin_in_other_methods": {"Hartree–Fock": 6, "MP2": 6}, "next_configuration_eV": 0.26, "starts_tried": 17}, {"distance_Å": 2.0, "screening": 0.000458, "electrons": "34 σ, 34 π, 10 δ", "spin": 6, "S²": 12.01, "highest_filled_level_eV": -3.0, "dipole_D": 3.61, "spin_in_other_methods": {"LDA": 4, "ωB97M-V": 4, "CCSD(T)": 4}, "next_configuration_eV": 0.27, "starts_tried": 18}, {"distance_Å": 2.2, "screening": 0.000233, "electrons": "34 σ, 34 π, 10 δ", "spin": 6, "S²": 12.0, "highest_filled_level_eV": -3.13, "dipole_D": 3.4, "spin_in_other_methods": {"ωB97M-V": 4}, "next_configuration_eV": 0.58, "starts_tried": 17}, {"distance_Å": 2.4, "screening": 0.000117, "electrons": "34 σ, 34 π, 10 δ", "spin": 6, "S²": 12.0, "highest_filled_level_eV": -3.28, "dipole_D": 3.08, "next_configuration_eV": 0.79, "starts_tried": 17}, {"distance_Å": 2.6, "screening": 5.72e-05, "electrons": "34 σ, 34 π, 10 δ", "spin": 6, "S²": 12.0, "highest_filled_level_eV": -3.42, "dipole_D": 2.66, "starts_tried": 17}, {"distance_Å": 2.8, "screening": 2.71e-05, "electrons": "34 σ, 34 π, 10 δ", "spin": 6, "S²": 12.0, "highest_filled_level_eV": -3.55, "dipole_D": 2.21, "starts_tried": 25}, {"distance_Å": 3.0, "screening": 1.15e-05, "electrons": "34 σ, 34 π, 10 δ", "spin": 6, "S²": 12.0, "highest_filled_level_eV": -3.64, "dipole_D": 1.77, "starts_tried": 19}, {"distance_Å": 3.25, "screening": 1.93e-06, "electrons": "34 σ, 34 π, 10 δ", "spin": 6, "S²": 12.0, "highest_filled_level_eV": -3.7, "dipole_D": 1.27, "starts_tried": 25}]}, "convergence_with_the_basis": [{"distance_Å": 0.45, "r²SCAN_eV": {"double_zeta": 2864.0, "triple_zeta": 2814.3, "quadruple_zeta": 2806.2}, "triple_over_quadruple_in_%": 0.3}, {"distance_Å": 0.9, "r²SCAN_eV": {"double_zeta": 274.8, "triple_zeta": 269.0, "quadruple_zeta": 268.1}, "triple_over_quadruple_in_%": 0.3}, {"distance_Å": 1.5, "r²SCAN_eV": {"double_zeta": 25.96, "triple_zeta": 25.67, "quadruple_zeta": 25.56}, "triple_over_quadruple_in_%": 0.4}, {"distance_Å": 2.0, "r²SCAN_eV": {"double_zeta": 4.203, "triple_zeta": 4.271, "quadruple_zeta": 4.25}, "triple_over_quadruple_in_%": 0.5}], "against_VASP": {"about": "How close VASP's PAW files can come. These are other runs than those above: r²SCAN without spin and with Fermi smearing of 0.3 eV, for the pair and its atoms, so that both codes treat spin and occupations alike. The values are free energies. VASP had its PBE-made files, a cubic box of 11 Å and the stated cutoff. Its error is against PySCF with all electrons, and includes those of its frozen cores, its overlapping spheres, its cutoff and its box, and that of PySCF's basis. The box's reached 3.5% in tests with Cs, at 3 eV. VASP's error is given as a percentage only where the all-electron repulsion is over 3 eV. A null is a run that didn't converge or finish, as VASP's may not where its spheres overlap far.", "values": [{"distance_Å": 1.0, "all_electrons_eV": 173.0, "VASP_eV": {"Cr and Xe at 400 eV": 159.8, "Cr_pv and Xe at 400 eV": 249.2, "Cr_sv_GW and Xe_sv_GW at 900 eV": 188.4}, "error_in_%": {"Cr and Xe at 400 eV": -7.7, "Cr_pv and Xe at 400 eV": 44.0, "Cr_sv_GW and Xe_sv_GW at 900 eV": 8.9}}, {"distance_Å": 1.1, "all_electrons_eV": 112.6, "VASP_eV": {"Cr and Xe at 400 eV": 115.3, "Cr_pv and Xe at 400 eV": 165.7, "Cr_sv_GW and Xe_sv_GW at 900 eV": 120.4}, "error_in_%": {"Cr and Xe at 400 eV": 2.4, "Cr_pv and Xe at 400 eV": 47.2, "Cr_sv_GW and Xe_sv_GW at 900 eV": 7.0}}, {"distance_Å": 1.2, "all_electrons_eV": 75.41, "VASP_eV": {"Cr and Xe at 400 eV": 82.28, "Cr_pv and Xe at 400 eV": 109.0, "Cr_sv_GW and Xe_sv_GW at 900 eV": 80.25}, "error_in_%": {"Cr and Xe at 400 eV": 9.1, "Cr_pv and Xe at 400 eV": 44.5, "Cr_sv_GW and Xe_sv_GW at 900 eV": 6.4}}, {"distance_Å": 1.3, "all_electrons_eV": 51.04, "VASP_eV": {"Cr and Xe at 400 eV": 57.93, "Cr_pv and Xe at 400 eV": 71.1, "Cr_sv_GW and Xe_sv_GW at 900 eV": 53.3}, "error_in_%": {"Cr and Xe at 400 eV": 13.5, "Cr_pv and Xe at 400 eV": 39.3, "Cr_sv_GW and Xe_sv_GW at 900 eV": 4.4}}, {"distance_Å": 1.4, "all_electrons_eV": 34.02, "VASP_eV": {"Cr and Xe at 400 eV": 40.13, "Cr_pv and Xe at 400 eV": 45.99, "Cr_sv_GW and Xe_sv_GW at 900 eV": 35.01}, "error_in_%": {"Cr and Xe at 400 eV": 17.9, "Cr_pv and Xe at 400 eV": 35.2, "Cr_sv_GW and Xe_sv_GW at 900 eV": 2.9}}, {"distance_Å": 1.5, "all_electrons_eV": 22.65, "VASP_eV": {"Cr and Xe at 400 eV": 27.26, "Cr_pv and Xe at 400 eV": 29.45, "Cr_sv_GW and Xe_sv_GW at 900 eV": 22.97}, "error_in_%": {"Cr and Xe at 400 eV": 20.3, "Cr_pv and Xe at 400 eV": 30.0, "Cr_sv_GW and Xe_sv_GW at 900 eV": 1.4}}, {"distance_Å": 1.6, "all_electrons_eV": 15.0, "VASP_eV": {"Cr and Xe at 400 eV": 18.16, "Cr_pv and Xe at 400 eV": 18.77, "Cr_sv_GW and Xe_sv_GW at 900 eV": 15.07}, "error_in_%": {"Cr and Xe at 400 eV": 21.0, "Cr_pv and Xe at 400 eV": 25.1, "Cr_sv_GW and Xe_sv_GW at 900 eV": 0.5}}, {"distance_Å": 1.8, "all_electrons_eV": 6.345, "VASP_eV": {"Cr and Xe at 400 eV": 7.67, "Cr_pv and Xe at 400 eV": 7.641, "Cr_sv_GW and Xe_sv_GW at 900 eV": 6.333}, "error_in_%": {"Cr and Xe at 400 eV": 20.9, "Cr_pv and Xe at 400 eV": 20.4, "Cr_sv_GW and Xe_sv_GW at 900 eV": -0.2}}, {"distance_Å": 2.0, "all_electrons_eV": 2.469, "VASP_eV": {"Cr and Xe at 400 eV": 3.019, "Cr_pv and Xe at 400 eV": 3.042, "Cr_sv_GW and Xe_sv_GW at 900 eV": 2.468}}, {"distance_Å": 2.2, "all_electrons_eV": 0.831, "VASP_eV": {"Cr and Xe at 400 eV": 1.057, "Cr_pv and Xe at 400 eV": 1.12, "Cr_sv_GW and Xe_sv_GW at 900 eV": 0.838}}]}, "notes_on_the_results": {"doubts": ["At 0.4, 1.6, 1.8 Å a coupled-cluster amplitude is over 0.25, so one determinant describes the pair poorly, and MP2 and CCSD(T) are less sure there."]}, "run_times": ["a free atom's levels in PySCF, in r²SCAN and then Hartree–Fock, to choose its frozen core, 2 runs (1 atoms): 4 to 7 s each on 16 vCPUs (AMD EPYC).", "all-electron runs of a free atom in PySCF: a search of its configurations in r²SCAN, and then LDA, PBE0, ωB97M-V, Hartree–Fock, MP2 and CCSD(T), 2 runs (1 atoms): 33 to 36 s each on 16 vCPUs (AMD EPYC).", "all-electron runs of the pair at each distance in PySCF: a search of its configurations in r²SCAN, and then LDA, PBE0, ωB97M-V, Hartree–Fock, MP2 and CCSD(T) (2 atoms): 4,741 s on 32 vCPUs (AMD EPYC).", "a search of the pair's configurations, in all-electron Hartree–Fock in PySCF (2 atoms): 3,435 s on 16 vCPUs (AMD EPYC).", "all-electron runs of a free atom in PySCF, from each high-spin filling of its s and d orbitals: r²SCAN, LDA, PBE0, ωB97M-V, Hartree–Fock, MP2 and CCSD(T) (1 atoms): 90 s on 16 vCPUs (AMD EPYC).", "all-electron r²SCAN single points without spin in PySCF, of the pair and its atoms (2 atoms): 194 s on 16 vCPUs (AMD EPYC)."]}